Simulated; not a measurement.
{"formula": "Pd4PtCu3", "space_group": "Pmma", "property": "optical response and colour of a metal", "method": {"name": "r²SCAN", "program": "dft", "known_error": "In our tests on 21 metals, its reflectance near 633 nm missed the measured one by 4 percentage points in the median, but by 19 to 28 in copper, TiN and AuAl₂, and in an earlier test by 38 in VN."}, "notes": ["The spectrum is that of independent particles, without local fields or spin–orbit coupling. The free electrons' damping isn't calculated, but taken as 0.1 eV. The transitions between bands are smeared by 0.1 eV, and their lifetimes, which would smooth peaks and dips, are left out.", "A reflectance is a flat surface's at normal incidence, and the colour is that of its mirror reflection in daylight. They and ε are means over polarisations. The film is free-standing and has that mean ε, and the sunlight is AM1.5G. The sphere is far smaller than the wavelength, and a value for a range is a mean over photon energy.", "r²SCAN puts the filled d bands of Cu too high, so any transitions from them begin too low, in a true metal by some tenths of an eV.", "The lowest plasmon is taken as the first energy at which ε₁ rises through zero with an ε₂ under 2, or under 5 if that zero is sharp."], "structure": {"cell": {"a": 8.845, "b": 5.391, "c": 4.635}, "sites": [["Pd", "4g", 0, 0.2539, 0], ["Pd", "4k", 0.25, 0.2524, 0.3445], ["Pt", "2c", 0, 0, 0.5], ["Cu", "2d", 0, 0.5, 0.5], ["Cu", "2e", 0.25, 0, 0.8366], ["Cu", "2f", 0.25, 0.5, 0.8397]], "relaxed_in": "r²SCAN", "starting_structure": "a calculated one from the Alexandria database"}, "values": {"unscreened_plasma_energy_of_free_electrons_eV": 3.49, "least_unscreened_plasma_energy_over_polarisations_eV": 2.67, "polarisation_of_plasmon_and_onset": "along b", "lowest_plasmon_eV": null, "interband_onset_eV": null, "reflectance_percent": {"450 nm": 61, "550 nm": 65, "633 nm": 67, "650 nm": 68}, "permittivity_at_633_nm": {"ε1": -12, "ε2": 20}, "interband_ε2": {"0.5 eV": 135, "0.75 eV": 84, "1 eV": 56, "1.25 eV": 39, "1.5 eV": 29, "2 eV": 19, "3 eV": 10, "5 eV": 5.5}, "plasmonic_quality_−ε1/ε2_at_633_nm": 0.6, "colour_CIELAB": {"L*": 84, "a*": 0, "b*": 3, "C*": 3}, "sunlight_absorbed_by_an_opaque_piece_percent": 30, "daylight_through_a_10_nm_film_percent": 23, "width_of_hyperbolic_range_eV": 0.0, "absorption_of_a_small_sphere_in_water_um2_per_um3": {"400 to 700 nm": 17, "700 to 1350 nm": 3.4}, "mean_interband_ε2_from_800_to_2500_nm": 63}, "ground_state": {"method": "r²SCAN", "program": "dft", "energy_above_hull_meV_per_atom": 24, "magnetic_order": "none"}, "notes_on_the_results": {"notes": ["The free electrons' plasma energy is 3.49 eV (3.3 along a, 4.3 along b and 2.7 along c). The plasmon is given for light polarised along b, where the crystal conducts best. That polarisation's ε₁ first rises through zero at 7.53 eV, but with an ε₂ of 2.5 that is too damped to count as a plasmon. With such a loss a zero counts only if its width is under a fifth of its energy, and this one's width is 3.92 eV. That polarisation has no plasmon up to 24 eV.", "For light polarised along b, the ε₂ of the transitions between bands is already over 1 at 0.3 eV, the lowest energy that is looked at, so no onset is given.", "The absorption of a small sphere of it in water has no strong, clear peak between 0.5 and 5 eV, but rises to 87 μm² per μm³ by 5 eV. The sphere's plasmon needs ε₁ near −3.5 and a small ε₂.", "From 7.46 eV to 7.52 eV, ε₁ is negative for one polarisation and positive for another. But to count as hyperbolic it has to be larger in size than ε₂ in both, and no such range is 0.05 eV wide. Within that stretch it comes nearest at 7.49 eV, where ε is 0.05 + 2.4i along a, −0.05 + 2.6i along b and 0.02 + 2.4i along c."]}, "run_times": {"this_property": ["r²SCAN single point with independent-particle optics (16 atoms, 280 k-points, 140-point k-mesh for the optics, 267 bands, k·p interpolation between the k-points): 7.1 min on 4 vCPUs (Intel Xeon)."]}}